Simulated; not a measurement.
{"formula": "BiMgFeO5", "space_group": "P2_1/c", "property": "refractive index and optical absorption", "method": {"name": "r²SCAN+U by independent particles, moved to HSE06's gap, without excitons, local fields, phonons or spin–orbit coupling", "program": "dft", "known_error": "We have no test on magnets, and in our tests on 54 other crystals with direct gaps over 1.2 eV, it missed the refractive index measured below the gap by 3% on average."}, "notes": ["In a magnet one shift for all transitions is crude, and those within an ion's own shell, which colour many such crystals, are missing. If p, d or f levels of Bi form a band edge, spin–orbit coupling mixes them, which can brighten a weak or forbidden transition, though not one that parity forbids, and can shrink the spread between polarisations.", "The onsets share the error of HSE06's gap. In our tests on 44 magnetic insulators of 3d metals, HSE06 missed the measured gap, mostly an edge of absorption, by 0.7 eV on average, and was usually too wide.", "The remaining notes are on the crystal's structure and ground state.", "In our tests on oxides, the gap in r²SCAN with a U missed measured ones by 0.5 eV on average, and was about as often too wide as too narrow.", "r²SCAN+U can choose the wrong magnetic order, or give one to a crystal that really has none."], "structure": {"cell": {"a": 5.295, "b": 10.345, "c": 8.34, "beta": 110.42}, "sites": [["Bi", "4e", 0.0363, 0.1032, 0.158], ["Mg", "4e", 0.462, 0.0892, 0.8337], ["Fe", "4e", 0.1398, 0.6155, 0.9469], ["O", "4e", 0.1503, 0.5458, 0.1634], ["O", "4e", 0.1858, 0.2121, 0.6947], ["O", "4e", 0.24, 0.0433, 0.99], ["O", "4e", 0.2869, 0.7153, 0.5016], ["O", "4e", 0.3174, 0.5288, 0.8139]], "relaxed_in": "r²SCAN+U (U = 2.5 eV on Fe)", "starting_structure": "a calculated one from the Materials Project"}, "values": {"refractive_index_at_long_wavelengths": 2.07, "electronic_permittivity": 4.29, "refractive_index_at_589_nm": 2.21, "refractive_index_at_589_nm_by_polarisation": {"nearly perpendicular to the bc plane": 2.1, "at 8° from c": 2.16, "along b": 2.35}, "birefringence_at_long_wavelengths": 0.205, "birefringence_at_589_nm": 0.246, "abbe_number": null, "onset_of_direct_absorption_at_1_per_μm_eV": 2.6, "onset_above_band_gap_eV": 0.53, "onset_of_direct_absorption_at_10_per_μm_eV": 3.28, "direct_absorption_at_589_nm_per_μm": 0, "efficiency_of_an_ideal_solar_cell_0.5_μm_thick_by_direct_absorption_percent": 10.7}, "ground_state": {"method": "r²SCAN+U", "program": "dft", "energy_above_hull_meV_per_atom": 92, "magnetic_order": "antiferromagnetic"}, "notes_on_the_results": {"notes": ["Every transition is moved up by 0.98 eV, which makes the least direct gap 2.12 eV, as in HSE06. The band gap in HSE06 is 2.07 eV, and without phonons nothing is absorbed between the two.", "The transition across r²SCAN+U's least direct gap is forbidden or nearly so: its Kane energy 2|p|²/m is under 0.01 eV. The first transition at that point whose mean Kane energy is 1 eV or more lies 0.97 eV higher.", "Direct absorption that is under 1 per μm, but can still matter in a thick piece, begins at the least direct gap of 2.12 eV.", "Some polarisation reaches 1 per μm at 2.41 eV, and at 2.67 eV all of them do, a spread of 0.26 eV. The first polarisation lies at 4° from c and the last nearly perpendicular to the bc plane, 81° apart.", "Up to 9 eV, the mean ε₂, smoothed by 0.1 eV, has peaks of 3.1 at 4.1 eV, 3.4 at 5.4 eV and 3.8 at 7.0 eV.", "The mean index rises by 0.1530 from 656 to 486 nm, for an Abbe number of 7.9, which doesn't count, since the crystal absorbs at or near those wavelengths.", "Sunlight (AM1.5G) offers 13.1 mA/cm² above the band gap of 2.07 eV, of which a film 500 nm thick on a mirror, with no reflection at its front, absorbs 6.6 by direct transitions. With only the radiative loss of a perfect absorber with that gap, a film's efficiency would be 10.7%."]}, "run_times": {"this_property": ["HSE06 single point with band energies (64 atoms, 6 k-points, bands at 6 k-points, spin-polarised): 3.5 min on 32 vCPUs (Intel Xeon).", "r²SCAN+U single point with independent-particle optics (64 atoms, 48 k-points, 509 bands, k·p interpolation between the k-points, spin-polarised): 10 min on 16 vCPUs (Intel Xeon).", "r²SCAN+U single point with independent-particle optics (64 atoms, 48 k-points, 1 k-point for the optics, 121 empty bands, spin-polarised): 5.0 min on 16 vCPUs (Intel Xeon).", "Together these used 5.9 vCPU-hours."]}}